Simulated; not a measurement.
{"fragment": "CpH", "formula": "C5H6", "abbreviations": {"CpH": "cyclopentadiene, C5H6"}, "face": "Rh(211)", "about": "Part of a network of reactions for the thermal atomic layer deposition of Rh on itself. The slab was cut from the crystal at rev-vdW-DF2's lattice (a = 3.811 Å), and is 8.4 Å thick, with its lowest 50% of atoms held. It has (111) terraces three atoms wide, between (100) steps. In rev-vdW-DF2's tests of this slab with Cl, CO and an adatom, a finer k-mesh than the energies' moved an energy of adsorption by up to 0.02 eV (1.3%), a wider cell (where the site was the same) by 0.006 eV (0.4%), and more held layers by 0.03 eV (1.7%), where the percentages are of those energies' mean size. The clean slab has no moment in rev-vdW-DF2, but r²SCAN+rVV10 has a magnetic state that is 2 meV an atom lower, which isn't used.", "method": "Plane-wave PAW DFT. rev-vdW-DF2 made the structures and vibrations, from starts that learned potentials proposed, and r²SCAN+rVV10, optB88-vdW and RPBE are single points on those structures. optB88-vdW is close kin to rev-vdW-DF2, so their agreement shows little, and RPBE has no dispersion, so it binds large fragments too weakly. A star marks what is adsorbed. Each fragment is alone in its cell on a clean face, where a film that grows is crowded and rough. Energies are electronic, with no zero-point energy unless they say so. The slab is Rh72, with its lowest 36 atoms held, in a cell of 1.07 nm² by 25 Å, with a dipole correction. Its k-mesh is 2×2 shifted for structures and 3×3 for energies, which are extrapolated from a Gaussian smearing of 0.2 eV. Each energy had a search for lower electronic states. rev-vdW-DF2's also tested for a magnet, and the other methods have spin only where it found one. Free molecules and solids were relaxed in rev-vdW-DF2 too, in cells and meshes of their own, and each method has one cutoff for them and the slab. Atoms count as bonded within 1.22 times the sum of their covalent radii plus 0.1 Å, and hollows of different stacking aren't told apart. Wavenumbers are with the slab held still, so by the reduced mass the stretch of a bond to one of its atoms is too low, by up to about half where that atom is much the lighter.", "search": "The learned potential PET-MAD relaxed 112 starts, which were made by docking it at random sites. It then tried 96 changes to the lowest. Another learned potential relaxed 144 more starts. DFT relaxed 3 of the proposed structures.", "known_errors": ["Against 9 binding energies of H, O and small molecules on Ru, Rh and Ir, derived from measurements, the mean absolute error was 0.33 eV (29% of the mean size) in rev-vdW-DF2, 0.49 (43%) in r²SCAN+rVV10, 0.33 (29%) in optB88-vdW and 0.29 (25%) in RPBE. In rev-vdW-DF2, all of them were too strong. RPBE's error is mostly that of NH₃ and two alkanes, which it binds too weakly or not at all. In rev-vdW-DF2, 7 differences between them of over 0.2 eV (0.61 on average) were 25% off, and 100% had the right sign. So rev-vdW-DF2 missed our pass mark (0.2 eV and 25%, with differences under 50% off and 85% right in sign). Trends between faces are barely tested. No measured case had a halogen, a precursor or a large ligand, or was on Mo or a compound.", "A random 75 early fragments were searched again, about three times as hard and from another seed. In rev-vdW-DF2 that found a state over 0.1 eV lower (3% of a mean formation energy) in 6 of them, by at most 0.8 eV. The larger ones among them had had about 50 to 65 starts on PET-MAD, where later ones have 112."], "first_starts_that_became_something_else_on_PET-MAD": {"cyclo[CCH2CHCHCH]* + H*": 4, "cyclo[CCHCH2CHCH]* + H*": 2}, "adsorption_energy_eV": {"reaction": "CpH(g) → CpH*", "rev-vdW-DF2": -2.78, "r²SCAN+rVV10": -3.13, "optB88-vdW": -2.72, "RPBE": -1.53, "range": "1.60 eV, 63% of their mean size (0.41 eV without RPBE)", "signs": "agree"}, "formation_energy_eV": {"reaction": "5 CH4(g) → CpH* + 7 H2(g)", "rev-vdW-DF2": 3.22, "r²SCAN+rVV10": 3.63, "optB88-vdW": 3.26, "RPBE": 4.97, "range": "1.75 eV, 46% of their mean size (0.41 eV without RPBE)", "signs": "agree"}, "desorption": {"about": "Whole, by detailed balance with an ideal gas, assuming that every collision sticks with no barrier, on 15 sites a nm². It may react sooner. The adsorbate's atoms vibrate harmonically on a rigid slab, with imaginary modes and those under 50 cm⁻¹ raised to that, which understates the entropy of what is loosely bound.", "°C": [200, 300, 400], "rev-vdW-DF2_zero_point_change_on_adsorbing_eV": 0.03, "free_energy_of_adsorption_at_10_Pa_eV": {"rev-vdW-DF2": [-1.42, -1.14, -0.87], "r²SCAN+rVV10": [-1.76, -1.49, -1.21], "optB88-vdW": [-1.35, -1.07, -0.8], "RPBE": [-0.16, 0.12, 0.39]}, "log10_rate_constant_per_s": {"rev-vdW-DF2": [-11.1, -6.1, -2.6], "r²SCAN+rVV10": [-14.8, -9.1, -5.2], "optB88-vdW": [-10.4, -5.5, -2.1], "RPBE": [2.3, 5.0, 6.8], "range": [17.1, 14.1, 12.0], "range_without_RPBE": [4.4, 3.6, 3.1]}}, "in_rev-vdW-DF2": {"bonded": "C to 1 Rh (×4)", "bonds_to_the_slab_Å": {"C1–Rh(s)": [2.19], "C3–Rh(s)": [2.19], "C5–Rh(s)": [2.15], "C10–Rh(s)": [2.15]}, "own_bonds_Å": {"C1–C3": 1.47, "C3–C5": 1.43, "C5–C7": 1.52, "C1–C10": 1.43, "C7–C10": 1.52}, "bader_charge_e": -0.05, "bader_charges_e": {"C1": -0.09, "C3": -0.09, "C5": -0.09, "C7": 0.04, "C10": -0.09}, "work_function_eV": {"clean": 5.15, "with_it": 4.46}, "d_band_centre_of_the_bonded_atoms_when_clean_eV": -1.59, "largest_move_of_a_slab_atom_Å": 0.07, "wavenumbers_cm-1": "72 110 125 255 329 356 430 559 728 738 751 772 841 872 882 930 938 972 1032 1043 1092 1220 1237 1307 1329 1384 1386 2862 2886 3073 3075 3091 3103", "poses_and_their_eV_above_it_on_the_structures_mesh": [["C to 1 Rh (×4)", 0.0], ["C to 1 Rh (×4)", 0.02], ["C to 1 Rh (×4)", 0.34]], "structure_Å": "C1 0.00 0.00 2.11; H2 -0.08 -1.04 2.43; C3 -1.14 0.93 2.11; H4 -2.14 0.64 2.43; C5 -0.64 2.26 2.03; H6 -1.20 3.14 2.36; C7 0.87 2.23 2.16; H8 1.17 2.59 3.16; H9 1.40 2.88 1.43; C10 1.21 0.76 2.03; H11 2.18 0.38 2.36; Rh(s) 0.79 -0.01 0.07; Rh(s) -1.31 1.71 0.07"}, "run_times": ["a search for a fragment's poses with the learned potential PET-MAD (83 atoms): 608 s on 16 vCPUs (AMD EPYC).", "relaxations with a learned potential, and not DFT (83 atoms): 21 s on one shared H100.", "rev-vdW-DF2 relaxation of a slab, 4 runs (72 to 83 atoms): 34 to 436 s each on 16 vCPUs (AMD EPYC, Intel Xeon).", "rev-vdW-DF2 single point on a slab, with a search for lower electronic states, 3 runs (72 to 83 atoms): 25 to 363 s each on 16 vCPUs (AMD EPYC).", "r²SCAN+rVV10 single point on a slab, with a search for lower electronic states, 2 runs (72 to 83 atoms): 122 to 223 s each on 16 vCPUs (AMD EPYC).", "optB88-vdW single point on a slab, with a search for lower electronic states, 2 runs (72 to 83 atoms): 38 to 67 s each on 16 vCPUs (AMD EPYC).", "RPBE single point on a slab, with a search for lower electronic states, 2 runs (72 to 83 atoms): 29 to 59 s each on 16 vCPUs (AMD EPYC).", "rev-vdW-DF2 force constants of an adsorbate by finite differences in the DFT code, 2 runs (83 atoms): 689 to 981 s each on 16 vCPUs (AMD EPYC, Intel Xeon)."]}